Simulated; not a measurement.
{"formula": "BeCdSi2P4", "space_group": "I-4", "property": "dielectric response", "method": {"name": "r²SCAN perturbation theory, at 0 K", "program": "dft", "known_error": "In our tests against measurements, in r²SCAN, electronic permittivities of main-group and closed-shell compounds were typically 4% too high (65 crystals), and static ones under 20 were 4% off (85, mostly measured at room temperature)."}, "notes": ["The indices and the reflectance, at normal incidence, hold well below the gap and above the vibrations, and the polarisability is by Clausius and Mossotti's relation. A single permittivity is a mean over directions, and the single index and the reflectance follow from the mean electronic permittivity. The principal indices are listed lowest first, and the birefringence is their spread.", "Tensors have x along a and y in the plane of a and b, and a Born tensor is that of the atom at its site's listed position, with a row for each direction of the field. An element's sites are numbered in the structure's order.", "The listed frequencies are harmonic, at Γ and transverse, with each degenerate set given once. Stability away from Γ wasn't calculated.", "The static permittivity is for a cell that keeps its shape, so it leaves out any part from a piezoelectric strain.", "The remaining notes are on the crystal's structure and ground state.", "The gap in r²SCAN is typically 20 to 30% too narrow, by our tests."], "caution": "Some of these results are doubtful; see the notes after them.", "values": {"static_permittivity": 11.2, "electronic_permittivity": 9.38, "ionic_permittivity": 1.81, "refractive_index": 3.06, "principal_refractive_indices": [3.052, 3.052, 3.087], "birefringence": 0.035, "reflectance_below_the_gap": 0.258, "electronic_polarisability_Å3_per_formula_unit": 26.6, "static_permittivity_tensor": [[11.1, 0, 0], [0, 11.1, 0], [0, 0, 11.3]], "electronic_permittivity_tensor": [[9.31, 0, 0], [0, 9.31, 0], [0, 0, 9.53]], "born_charges_e": [{"site": "Be", "mean": 1.52, "tensor": [[1.72, -0.04, 0], [0.04, 1.72, 0], [0, 0, 1.11]]}, {"site": "Cd", "mean": 1.62, "tensor": [[1.64, 0.08, 0], [-0.08, 1.64, 0], [0, 0, 1.56]]}, {"site": "Si1", "mean": 2.35, "tensor": [[2.37, 0.03, 0], [-0.03, 2.37, 0], [0, 0, 2.29]]}, {"site": "Si2", "mean": 2.15, "tensor": [[1.93, -0.31, 0], [0.31, 1.93, 0], [0, 0, 2.6]]}, {"site": "P", "mean": -1.91, "tensor": [[-1.99, -0.07, -0.09], [-0.19, -1.84, 0.06], [-0.07, -0.05, -1.89]]}], "infrared_active_frequencies_cm-1": [109, 120, 222, 240, 298, 339, 427, 443, 462, 494, 500, 519], "permittivity_that_each_adds": [0.09, 0.01, 0.02, 0.04, 0.14, 0.2, 0.05, 0.08, 0.03, 0.02, 0.87, 0.28], "other_optical_frequencies_cm-1": [315, 337, 385], "highest_polar_longitudinal_frequency_cm-1": 544}, "structure": {"cell": {"a": 5.376, "c": 10.466}, "sites": [["Be", "2a", 0, 0, 0], ["Cd", "2c", 0, 0.5, 0.25], ["Si", "2b", 0, 0, 0.5], ["Si", "2d", 0, 0.5, 0.75], ["P", "8g", 0.2257, 0.2668, 0.8856]], "relaxed_in": "r²SCAN", "starting_structure": "a calculated one from the Open Quantum Materials Database"}, "ground_state": {"method": "r²SCAN", "program": "dft", "energy_above_hull_meV_per_atom": 48, "magnetic_order": "none"}, "notes_on_the_results": {"notes": ["The k-mesh may be coarse for the vibrations. It wasn't refined further, since a small error in their forces would change the static permittivity by under 4%.", "Of the 1.81 that the ions add to the mean permittivity, 0.87 comes from the vibration at 500 cm⁻¹ (kinetic energy 42% Be, 32% P and 26% Si), 0.28 from that at 519 cm⁻¹ (54% Be, 30% P and 16% Si) and 0.20 from that at 339 cm⁻¹ (75% P and 15% Si). The lowest vibration that adds 0.1 or more is at 298 cm⁻¹ (77% P and 14% Cd), and adds 0.14. The polar vibrations' mean frequency, weighted by what each adds and taken over inverse squares, is 409 cm⁻¹. That leaves out those under 120 cm⁻¹, which together add only 0.09.", "The lowest optical vibration's kinetic energy is 46% Cd, 36% P and 14% Si, and the highest one's 54% Be, 30% P and 16% Si."]}, "run_times": {"this_property": ["r²SCAN DFPT Γ-point phonons, permittivity and Born charges with their ground state (8 atoms, 5×5×5 k-mesh, further k-points of its own for the field's response): 25 s on 16 vCPUs (AMD EPYC)."]}}